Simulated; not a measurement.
{"formula": "Na3Tl2TaSe6", "space_group": "C2/m", "property": "relaxed structure and formation energy", "method": {"name": "r²SCAN+rVV10", "program": "our DFT code"}, "notes": ["A learned potential took the relaxation's first steps, and DFT finished it. No distortion of lower symmetry was looked for, except any that an order of spins or orbitals brings, so the crystal may be unstable against one.", "The values with spin–orbit coupling rest on a further run, with no atom moved. All the others leave it out. In our tests on six compounds, our DFT code and VASP differed by 0.01 eV per atom on average in the coupling's effect on the formation energy.", "The hull is built from a list of measured and predicted phases of these elements, in the same method. Most of those were relaxed by a learned potential and then loosely by DFT, which in a few left the potential's cell as it was.", "In our tests the cohesive energies of 22 transition metals missed by 0.4 eV per atom on average, and a compound carries its elements' errors in proportion.", "Without spin–orbit coupling, which lowers free atoms of Tl, Pb, Bi and Po, the cohesive energy is too high.", "The states at the Fermi level are averaged over about 0.1 eV.", "A label such as Na1 counts that element's sites, in the structure's order.", "The formation energy is relative to bcc Na, hcp Tl, bcc Ta and trigonal Se.", "Our list of phases has no other structure of this formula, so none was compared."], "values": {"formation_energy_eV_per_atom": -0.875, "energy_above_hull_meV_per_atom": 23, "cohesive_energy_eV_per_atom": 3.6, "band_gap_eV": 0.0, "states_at_fermi_level_per_eV_per_atom": 0.13, "unenhanced_sommerfeld_coefficient_mJ_per_K2_per_mol_of_atoms": 0.3, "density_g_per_cm3": 6.38, "volume_Å3_per_atom": 24.57, "magnetic_order": "none", "formation_energy_with_spin_orbit_eV_per_atom": -0.86, "band_gap_with_spin_orbit_eV": 0.0, "states_at_fermi_level_with_spin_orbit_per_eV_per_atom": 0.13, "dimensions_of_bonding": 3, "is_polar": false, "nearest_neighbours_Å": {"Ta–Se": 2.59, "Na–Se": 2.9, "Tl–Se": 2.93}, "neighbours": {"Na1": "6 Se (4 at 2.90 and 2 at 3.25 Å) [NaSe₆ octahedron, uneven bonds, angles 79 to 101°]", "Na2": "6 Se (2 at 2.93, 2 at 2.99 and 2 at 3.10 Å) [NaSe₆ octahedron, angles 76 to 97°]", "Tl": "6 Se (2 at 2.93, 2 at 2.95 and 2 at 2.96 Å) [TlSe₆ octahedron, angles 77 to 97°]", "Ta": "6 Se (2 at 2.59 and 4 at 2.60 Å) [TaSe₆ octahedron]", "Se1": "1 Ta at 2.59 Å, 2 Tl at 2.93 Å and 3 Na (2 at 2.99 and 1 at 3.25 Å)", "Se2": "1 Ta at 2.60 Å, 3 Na (1 at 2.90, 1 at 2.93 and 1 at 3.10 Å) and 2 Tl at 2.95 and 2.96 Å"}, "shortest_distances_of_other_pairs_Å": {"Na–Na": 3.97}, "lowest_mixture_of_other_formulas": [{"formula": "Na3TaSe4", "space_group": "Fdd2", "share_of_atoms": 0.667, "formation_energy_eV_per_atom": -1.162, "structure_is_by_analogy": true}, {"formula": "TlSe", "space_group": "I4/mcm", "share_of_atoms": 0.333, "formation_energy_eV_per_atom": -0.371, "structure_is_from": "the Materials Project"}], "energy_above_that_mixture_meV_per_atom": 23}, "structure": {"cell": {"a": 7.154, "b": 12.354, "c": 7.101, "beta": 110.05}, "sites": [["Na", "2a", 0, 0, 0], ["Na", "4g", 0, 0.3215, 0], ["Tl", "4h", 0, 0.1645, 0.5], ["Ta", "2d", 0, 0.5, 0.5], ["Se", "4i", 0.284, 0, 0.7267], ["Se", "8j", 0.2235, 0.3514, 0.7275]], "relaxed_in": "r²SCAN+rVV10", "before_relaxation": {"source": "a calculated one from the Alexandria database", "space_group": "C2/m", "cell": {"a": 7.272, "b": 12.558, "c": 7.257, "beta": 110.12}, "sites": [["Na", "2a", 0, 0, 0], ["Na", "4g", 0, 0.3237, 0], ["Tl", "4h", 0, 0.165, 0.5], ["Ta", "2d", 0, 0.5, 0.5], ["Se", "4i", 0.286, 0, 0.7225], ["Se", "8j", 0.2214, 0.3529, 0.7254]]}}, "notes_on_the_results": {"notes": ["Through its 6 Se, each Na shares edges with 6 Na, 4 Tl and 2 Ta, and corners with 4 Tl and 2 Ta. Through its 6 Se, Tl shares edges with 6 Na, 3 Tl and 3 Ta, and corners with 6 Na. Through its 6 Se, Ta shares edges with 6 Na and 6 Tl, and corners with 6 Na.", "No lower state came from starting with parallel spins.", "It has no gap, as the valence and conduction bands overlap, by at least 0.36 eV.", "With spin–orbit coupling it has no gap, as the valence and conduction bands overlap by at least 0.35 eV. Without it there is none, as they overlap by at least 0.36 eV. The two overlaps come from different k-points, so a change in them needn't all be the coupling's."], "on_the_method": {"known_error": "On compounds with a large volume per atom in our tests, it missed measured formation enthalpies by 0.06 eV per atom and volumes by 1.7% on average. Its competing phases and elements may have used any of our builds. Put on one zero, their energies agreed within 0.13 meV per atom in nine of ten, but about one magnetic run in fifty ended in another state."}}, "run_times": {"relaxation_and_ground_state": ["The learned potential PET-MAD, first guess at the structure, which DFT may not use (12 atoms): 12 s on 4 vCPUs (AMD EPYC).", "Our DFT code, r²SCAN+rVV10 single point (12 atoms, 36 k-points, spin-polarised): 21 s on 4 vCPUs (Intel Xeon).", "Our DFT code, r²SCAN+rVV10 single point, 4 runs (12 atoms): from 6 s (288 k-points) to 14 s (5×5×5 k-mesh, spin-polarised, light settings) on 16 vCPUs, summing to 41 s.", "Our DFT code, r²SCAN+rVV10 relaxation (12 atoms, 135 k-points, 7 steps): 26 s on 16 vCPUs (Intel Xeon).", "Our DFT code, r²SCAN+rVV10 single point with band energies, 2 runs (12 atoms, 180 k-points): 18 s (bands at 37 k-points) and 29 s (bands at 260 k-points) on 16 vCPUs (Intel Xeon).", "Our DFT code, r²SCAN+rVV10 single point with density of states (12 atoms, 4×4×4 k-mesh, 8×8×8 k-mesh for the density of states): 33 s on 16 vCPUs (Intel Xeon).", "Our DFT code, r²SCAN+rVV10+SOC single point with density of states (12 atoms, 4×4×4 k-mesh, 8×8×8 k-mesh for the density of states): 3.6 min on 16 vCPUs (Intel Xeon).", "Our DFT code, r²SCAN+rVV10+SOC single point with band energies (12 atoms, 4×4×4 k-mesh, bands at 14 k-points): 23 s on 16 vCPUs (Intel Xeon).", "Together these used 1.7 vCPU-hours."]}}